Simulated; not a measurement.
{"step": "Mo(NH3)Br2* → Mo(NH2)Br2* + H*", "face": "β-Mo₂N(001)", "about": "Part of a network of reactions for the thermal atomic layer deposition of Mo2N on itself. The slab was cut from the crystal at rev-vdW-DF2's lattice (a = 4.244, c = 7.987 Å), and is 10.3 Å thick, with its lowest 67% of atoms held and Mo and N outermost. In rev-vdW-DF2 it had the lowest surface energy of 12 endings with the film's own formula, of 8 low-index faces that aren't polar, each in its smallest cell. In rev-vdW-DF2's tests of this slab with Cl, CO and an adatom, a finer k-mesh than the energies' moved an energy of adsorption by up to 0.03 eV (1.3%), a wider cell (where the site was the same) by 0.01 eV (0.4%), and more held layers by 0.01 eV (0.6%), where the percentages are of those energies' mean size. In rev-vdW-DF2 3.5% of the bulk crystal's phonon modes are imaginary, down to 125i cm⁻¹, so it may distort, though this slab didn't. By that functional's static energies this ending would take up more N wherever the film is stable, so a lone fragment here binds to a face that would probably be partly covered. Vibrations are taken on a rigid slab, so by the reduced mass the stretch of a bond to one of its N, other than H's, can be a quarter or more too low. The film is taken to be this form of the crystal, though it may grow in another, or be amorphous.", "method": "Plane-wave PAW DFT in our DFT code. rev-vdW-DF2 made the structures and vibrations, from starts that learned potentials proposed, and r²SCAN+rVV10, optB88-vdW and RPBE are single points on those structures. optB88-vdW is close kin to rev-vdW-DF2, so their agreement shows little, and RPBE has no dispersion, so it binds large fragments too weakly. A star marks what is adsorbed. Each fragment is alone in its cell on a clean face, where a film that grows is crowded and rough. Energies are electronic, with no zero-point energy unless they say so. The slab is Mo72N36, with its lowest 72 atoms held, in a cell of 1.08 nm² by 27.5 Å, with a dipole correction. Its k-mesh is 2×2 shifted for structures and 3×3 shifted for energies, which are extrapolated from a Gaussian smearing of 0.2 eV. Each energy had a search for lower electronic states. rev-vdW-DF2's also tested for a magnet, and the other methods have spin only where it found one. Wavenumbers are with the slab held still, so by the reduced mass the stretch of a bond to one of its atoms is too low, by up to about half where that atom is much the lighter. Reactants and products are each at their lowest found, and apart, from runs that aren't among those timed here. Atoms count as bonded within 1.22 times the sum of their covalent radii plus 0.1 Å, and hollows of different stacking aren't told apart.", "search": "The learned potential PET-MAD began 18 scans and 40 guesses with the bonds half made, and refined the lowest, which it also tried at 24 other places. Another learned potential climbed from 32 copies of the lowest tops. DFT tried 3 of the lowest paths, and a lower one may exist. Moves between sites and conformers are taken to be faster than the step. One calculator jumped between all these structures, which is the likely cause of any warning on its trajectory's energy.", "known_errors": ["Against 15 barriers of small molecules on Ru, Rh, Ir and NiAl, derived from measurements (three are those of functionals that match molecular beams, one of them RPBE), the mean absolute error was 0.41 eV (46% of the mean size) in rev-vdW-DF2, 0.50 (55%) in r²SCAN+rVV10, 0.35 (39%) in optB88-vdW and 0.16 (18%) in RPBE. On average rev-vdW-DF2 put the 7 from the gas 0.56 eV (77%) too low, the 5 splittings on the surface 0.29 eV (31%) too low and the 3 recombinations 0.28 eV (22%) too high. In rev-vdW-DF2, 29 differences between them of over 0.2 eV (0.87 on average) were 58% off, and 86% had the right sign. So rev-vdW-DF2 missed our pass mark (0.2 eV and 25%, with differences under 50% off and 85% right in sign). RPBE met it. Trends between faces are barely tested. No measured case had a halogen, a precursor or a large ligand, or was on Mo or a silicide.", "In all 26 whole reactions that were checked against tabulated enthalpies (of metal halides, carbonyls and RuO₄), all four methods put the way from the gaseous precursor to the film too far uphill, by a mean 1.6 to 1.9 eV a molecule (47% to 57% of the mean size). Their spread doesn't show this error, and how it's shared among the steps is unknown.", "A random 162 steps were searched again on PET-MAD alone, about three times as hard and from another seed. In rev-vdW-DF2 its top was over 0.1 eV lower (about 14% of a typical barrier) in 24, and that much higher in 11. Only 10 of the lower ones were converged saddles that lead to the products, and those were at most 0.5 eV lower.", "As a test of the program alone, VASP made r²SCAN+rVV10 single points on the same structures for 1099 steps of smaller fragments without spin. Its barriers differed from our DFT code's by a mean 0.004 eV (0.6% of their mean size), and by at most 0.03."], "outcome": "The top is a saddle that was converged on DFT's forces, with a negative curvature along its mode. DFT relaxations from its two sides gave the structures before and after it. Those could stop at 0.05 eV/Å, so either may be a shelf and no true minimum.", "top_above_the_reactants_eV": {"rev-vdW-DF2": 1.09, "r²SCAN+rVV10": 1.16, "optB88-vdW": 1.14, "RPBE": 1.15, "range": "0.07 eV, 6% of their mean size (0.07 eV without RPBE)"}, "reaction_energy_eV": {"rev-vdW-DF2": -0.3, "r²SCAN+rVV10": -0.3, "optB88-vdW": -0.25, "RPBE": 0.16, "range": "0.46 eV, 182% of their mean size (0.05 eV without RPBE)", "signs": "differ, but only by RPBE's"}, "rates": {"about": "By transition-state theory, at kT/h over the highest in free energy of the top and the two sides, with no tunnelling, diffusion or count of equivalent paths. Where two fragments meet, a constant is per site, and is to be multiplied by both coverages. The adsorbate's atoms vibrate harmonically on a rigid slab, with imaginary modes and those under 50 cm⁻¹ raised to that, which understates the entropy of what is loosely bound.", "°C": [200, 300, 400], "forward": {"rev-vdW-DF2_zero_point_change_to_the_top_eV": -0.21, "rev-vdW-DF2_prefactor_over_the_top_at_300_°C_per_s": "2.0e+12", "log10_rate_constant_per_s": {"rev-vdW-DF2": [2.8, 4.5, 5.7], "r²SCAN+rVV10": [2.0, 3.9, 5.2], "optB88-vdW": [2.2, 4.0, 5.3], "RPBE": [2.2, 4.0, 5.3], "range": [0.8, 0.6, 0.5], "range_without_RPBE": [0.8, 0.6, 0.5]}}, "backward": {"rev-vdW-DF2_zero_point_change_to_the_top_eV": -0.01, "rev-vdW-DF2_prefactor_over_the_top_at_300_°C_per_s": "9.1e+12", "log10_rate_constant_per_s": {"rev-vdW-DF2": [-1.8, 0.8, 2.7], "r²SCAN+rVV10": [-2.6, 0.1, 2.1], "optB88-vdW": [-1.9, 0.7, 2.6], "RPBE": [2.5, 4.3, 5.7], "range": [5.1, 4.2, 3.6], "range_without_RPBE": [0.8, 0.7, 0.6]}}}, "in_rev-vdW-DF2": {"apart": {"Mo(NH3)Br2*": "Mo to 4 Mo; Br to 1 Mo (×2)", "Mo(NH2)Br2*": "Mo to 3 Mo and 1 N; Br to 2 Mo; Br to 1 Mo; N to 1 Mo", "H*": "H to 4 Mo"}, "along_the_path": {"before": {"eV_against_the_top_on_the_structures_mesh": -1.08, "parting_N4–H7_Å": 1.03, "bonded": "Mo to 4 Mo; Br to 1 Mo (×2)"}, "top": {"eV_against_the_top_on_the_structures_mesh": 0.0, "parting_N4–H7_Å": 1.54, "bonded": "Mo to 4 Mo; Br to 1 Mo (×2); H to 1 Mo"}, "after": {"eV_against_the_top_on_the_structures_mesh": -1.8, "parting_N4–H7_Å": 4.01, "bonded": "Mo to 4 Mo; Br to 1 Mo (×2); N to 1 Mo; H to 1 Mo"}}, "at_the_top": {"bonds_to_the_slab_Å": {"Mo1–Mo(s)": [2.37, 2.88, 2.88, 3.24], "Br2–Mo(s)": [2.6], "Br3–Mo(s)": [2.61], "H7–Mo(s)": [2.11]}, "own_bonds_Å": {"Mo1–Br2": 2.6, "Mo1–Br3": 2.6, "Mo1–N4": 2.09, "N4–H5": 1.02, "N4–H6": 1.02, "Mo1–H7": 1.83}, "bader_charge_e": -0.55, "bader_charges_e": {"Mo1": 0.8, "Br2": -0.5, "Br3": -0.5, "N4": -1.06, "H5": 0.36, "H6": 0.36, "H7": -0.02}, "work_function_eV": {"clean": 4.15, "with_it": 4.13}, "d_band_centre_of_the_bonded_atoms_when_clean_eV": -0.3, "largest_move_of_a_slab_atom_Å": 0.23, "wavenumbers_cm-1": "1054i 45 60 70 102 139 148 164 191 201 228 240 377 481 597 619 820 1476 1519 3395 3498", "structure_Å": "Mo1 0.00 0.00 1.69; Br2 -1.56 1.97 2.34; Br3 1.97 -1.57 2.34; N4 -0.88 -0.87 3.38; H5 -1.76 -0.56 3.79; H6 -0.58 -1.76 3.78; H7 -1.29 -1.27 1.95; Mo(s) 1.82 1.81 -0.28; Mo(s) -1.07 -1.06 -0.14; Mo(s) 1.88 -1.05 -0.22; Mo(s) -1.04 1.89 -0.21"}}, "run_times": ["a search for a fragment's poses with the learned potential PET-MAD (115 atoms): 972 s on 16 vCPUs (Intel Xeon).", "a search for a step's saddles with the learned potential PET-MAD (115 atoms): 1,873 s on 16 vCPUs (AMD EPYC).", "rev-vdW-DF2 search for a saddle and its ends in our DFT code, with the learned potential PET-MAD choosing the steps, 2 runs (115 atoms): 1,012 to 3,640 s each on 16 vCPUs (AMD EPYC, Intel Xeon).", "rev-vdW-DF2 relaxation of a slab in our DFT code (108 atoms): 56 s on 16 vCPUs (AMD EPYC).", "rev-vdW-DF2 single point on a slab in our DFT code, with a search for lower electronic states, 3 runs (108 to 115 atoms): 31 to 1,487 s each on 16 vCPUs (AMD EPYC, Intel Xeon).", "r²SCAN+rVV10 single point on a slab in our DFT code, with a search for lower electronic states, 2 runs (108 to 115 atoms): 200 to 227 s each on 16 vCPUs (AMD EPYC).", "optB88-vdW single point on a slab in our DFT code, with a search for lower electronic states, 2 runs (108 to 115 atoms): 95 to 171 s each on 16 vCPUs (Intel Xeon).", "RPBE single point on a slab in our DFT code, with a search for lower electronic states, 2 runs (108 to 115 atoms): 122 to 187 s each on 16 vCPUs (Intel Xeon).", "searches for saddles and their ends with a learned potential, and not DFT (115 atoms): 26 s on one shared H100.", "rev-vdW-DF2 force constants of an adsorbate by finite differences in our DFT code, 2 runs (115 atoms): 440 to 575 s each on 16 vCPUs (AMD EPYC)."]}